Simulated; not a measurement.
{"formula": "CsNaWBr6", "space_group": "P-31c", "property": "Bader charges", "method": {"name": "r²SCAN+U+rVV10 (U = 3 eV on W), with Bader's analysis of the density", "program": "our DFT code", "known_error": "In our tests on over 100 crystals, our DFT code's and VASP's mean charges of an element differed by 0.01 e in the median, and by about 0.3 e at most, in perchlorates, where our DFT code's match a calculation with all the electrons."}, "notes": ["A Bader charge is not an oxidation state: in a salt it's usually smaller, and in an alloy it also counts how the atoms share the space.", "Our own script averages the atoms' charges, and gives any maximum of the density on a bond between two like atoms of a non-metal or metalloid to those atoms.", "The values leave out spin–orbit coupling.", "The remaining notes are on the crystal's structure and ground state.", "The magnetic orders were compared without spin–orbit coupling, which is strong on W, and can change which is lowest.", "r²SCAN+U+rVV10 can choose the wrong magnetic order, or give one to a crystal that really has none."], "caution": "The crystal's structure or ground state is in some doubt; see the notes after the results.", "values": {"mean_charges_e": {"Cs": 0.88, "Na": 0.87, "W": 1.88, "Br": -0.6}, "mean_basin_volumes_Å3": {"Cs": 39.5, "Na": 9.4, "W": 14.5, "Br": 40.1}}, "structure": {"cell": {"a": 7.12, "c": 15.782}, "sites": [["Cs", "2b", 0, 0, 0], ["Na", "2c", "1/3", "2/3", 0.25], ["W", "2d", "2/3", "1/3", 0.25], ["Br", "12i", 0.0372, 0.3781, 0.6558]], "relaxed_in": "r²SCAN+U+rVV10 (U = 3 eV on W)", "starting_structure": "a calculated one from the Alexandria database"}, "ground_state": {"method": "r²SCAN+U+rVV10", "program": "our DFT code", "energy_above_hull_meV_per_atom": 77, "magnetic_order": "ferromagnetic", "kind_of_order_is_decided_in_this_method": false}, "notes_on_the_results": {"notes": ["The basins leave out 12% of the cell, where the density is under 0.001 electrons per bohr³.", "The remaining notes are on the crystal's structure and ground state.", "The magnetic order is undecided, since the lowest states are too close to rank with confidence. The spins lie 7.1 Å or more apart and hardly couple, so they would be paramagnetic at all but the lowest temperatures.", "The gap depends on the order: in r²SCAN+U+rVV10 and on the same k-points, another state, with opposed spins and no net moment, has a gap that is 0.21 eV wider.", "The gap in r²SCAN+U+rVV10 may be too narrow, but a U on Mo or W can also open a gap in a crystal that is really a metal."]}, "run_times": {"this_property": ["Our DFT code, r²SCAN+U+rVV10 single point with Bader charges (18 atoms, 108 k-points, spin-polarised): 23 s on 16 vCPUs (AMD EPYC)."]}}